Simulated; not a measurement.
{"formula": "La3Co7Cu2", "space_group": "R-3m", "property": "magnetocrystalline anisotropy and orbital moments", "method": {"name": "r²SCAN with spin–orbit coupling, in the projected form, by second variation, summed by tetrahedra, without the spins' canting", "program": "dft", "known_error": "On 20 ferromagnetic metals in our tests, given their measured structures and orders, it had the measured easy direction for 16 and the anisotropy constant within a factor of two for 10, but another order can reverse its sign. r²SCAN has no unique form for spins that can tilt. On 60 random magnets with small cells, in the DFT code but with smearing, older PAW data and coarser k-meshes, the spin–orbit part in its multicollinear form, which we trust less, differed from the projected form's by a median of 21%, and had the other sign for 6."}, "notes": ["The anisotropy is for 0 K, and includes the dipolar energy. We haven't tested the orbital moments against measurements.", "The remaining notes are on the crystal's structure and ground state.", "r²SCAN puts the magnetic metals Cr, Fe and Co too low in energy beside many of their compounds, so one that has been made can seem unstable, most of all where that element is among its competing phases.", "r²SCAN can give a metal moments that are too large, or that the real one lacks, and can choose the wrong order."], "caution": "The crystal's structure or ground state is in some doubt; see the notes after the results.", "values": {"anisotropy_constant_MJ_per_m3": 0.78, "anisotropy_energy_meV_per_magnetic_atom": 0.13, "easy_axis": "c", "direction_is_clear_of_the_k_point_error": true, "orbital_moments_μB": {"spins along c": {"La2": -0.014, "Co1": 0.067, "Co2": 0.082}, "spins along a": {"La2": -0.017, "Co1": 0.092, "Co2": 0.072}}}, "structure": {"cell": {"a": 4.991, "c": 26.773}, "sites": [["La", "3a", 0, 0, 0], ["La", "6c", 0, 0, 0.1372], ["Co", "3b", 0, 0, 0.5], ["Co", "18h", 0.1651, 0.8349, 0.4116], ["Cu", "6c", 0, 0, 0.3323]], "relaxed_in": "r²SCAN", "starting_structure": "a calculated one from the Alexandria database"}, "ground_state": {"method": "r²SCAN", "program": "dft", "energy_above_hull_meV_per_atom": 84, "magnetic_order": "antiferromagnetic", "kind_of_order_is_decided_in_this_method": false}, "notes_on_the_results": {"notes": ["In the calculated order, spins are parallel out to 2.76 Å, and opposed in all of the Co2–Co2 pairs at 4.19 Å and in none at 4.32 Å. An element's sites are numbered as they come in the structure. The real crystal's pattern can be another.", "Spin–orbit coupling is added to the collinear state by second variation. In r²SCAN the spin moments within atomic spheres are La2 ±0.29, Co1 ±1.58, Co2 ±1.66 μB.", "The easy axis is c. Spins at right angles to it, along a, cost 0.134 meV per magnetic atom more, so K = 0.78 MJ/m³, to within about 0.01 from the k-points and how they are summed.", "In meV per magnetic atom, the energy along a less that along c is made of +0.160 from spin–orbit coupling in second variation with smearing, +0.004 from removing the smearing and −0.030 from the dipolar fields between the atoms (without a sample's shape). Half the change in each element's spin–orbit energy is La +0.059, Co +0.094, Cu +0.004. That splits what two elements cause together equally between them, and would add up to the first part if second order were exact.", "Orbital moments are means over a site's atoms, projected on orthogonalised (Löwdin) atomic orbitals, in second variation, and positive where parallel to the atom's spin.", "The dipolar part is summed over the spin density of the run without spin–orbit coupling. It leaves out each atom's field on itself, taking an atom to be all the points that lie nearest to it. With touching spheres as the atoms, it would be −0.029 meV per magnetic atom, in place of −0.030.", "In its projected form, r²SCAN sees the spin density only along the direction that is being tested, so a tilt of the spins away from that direction has no exchange field. Symmetry lets the spins cant when they lie along some of these directions. The projected form leaves out the energy of that canting, which can exceed the whole anisotropy, and reverse its sign.", "The finest k-mesh has 968 points. The directions' energies are summed on it by tetrahedra, which have no smearing but converge more slowly with the k-mesh. The density, the spin and orbital moments and the elements' shares have a Gaussian smearing of 0.1 eV. The PAW data and the cutoff, of 561 eV, are the defaults of the DFT code.", "The remaining notes are on the crystal's structure and ground state.", "The magnetic order is undecided, since the lowest states are too close to rank with confidence."]}, "run_times": {"this_property": ["r²SCAN single point (24 atoms, 121 k-points, spin-polarised): 20 s on 8 vCPUs (Intel Xeon).", "NumPy and SciPy, dipolar sum over the spin density: 6 s on 8 vCPUs (Intel Xeon).", "r²SCAN single point with force-theorem magnetic anisotropy, continued from the converged state, 2 runs (24 atoms, 121 k-points, spin-polarised): 87 s and 6.0 min (968-point k-mesh for the non-self-consistent bands) on 8 vCPUs (Intel Xeon).", "Together these used 63 vCPU-minutes."]}}